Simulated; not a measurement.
{"formula": "La3MgAl", "space_group": "Cmcm", "property": "electric field gradients and quadrupole couplings", "method": {"name": "r²SCAN", "program": "dft", "known_error": "In our tests on 74 crystals, none a known magnet or with a U, 83 quadrupole couplings lay typically 10% from the measured ones, but small ones can be far off, and in four salts with nearly degenerate d orbitals Fe's Mössbauer splittings were mostly 1.6 to 3 times too large."}, "notes": ["The gradients are for atoms at rest. Vzz is the tensor's principal value of largest size. A coupling is the size of eQVzz/h, for the isotope's tabulated quadrupole moment Q (Stone, IAEA, INDC(NDS)-0833, 2021). A site's number counts its element's sites in the structure's order.", "At La1, La2, La3 and Mg, a coarser mesh of k-points may change the gradient by up to a quarter, or by 0.04 × 10²¹ V/m² where it is small.", "The gradients are those of the magnetic state, whose order, uneven filling of the orbitals or slight distortion can give a site a gradient or an asymmetry that the structure's symmetry forbids. Where it makes a site's atoms differ, the largest is given. An NQR line leaves out the hyperfine field of that order, which would split it.", "The remaining notes are on the crystal's structure and ground state.", "r²SCAN can give a metal moments that are too large, or that the real one lacks, and can choose the wrong order."], "caution": "Some of these results are doubtful; see the notes after them.", "values": {"sites": {"La1": {"Vzz_1e21_V_per_m2": -4.14, "asymmetry": 0.86, "isotope": "139La", "quadrupole_coupling_size_MHz": 20.6, "highest_NQR_line_MHz": 4.07}, "La2": {"Vzz_1e21_V_per_m2": 6.25, "asymmetry": 0.01, "isotope": "139La", "quadrupole_coupling_size_MHz": 31.1, "highest_NQR_line_MHz": 6.67}, "La3": {"Vzz_1e21_V_per_m2": -3.4, "asymmetry": 0.22, "isotope": "139La", "quadrupole_coupling_size_MHz": 17.0, "highest_NQR_line_MHz": 3.62}, "Mg": {"Vzz_1e21_V_per_m2": -0.2, "asymmetry": 0.1, "isotope": "25Mg", "quadrupole_coupling_size_MHz": 0.986, "highest_NQR_line_MHz": 0.295}, "Al": {"Vzz_1e21_V_per_m2": -0.27, "asymmetry": 0.43, "Vzz_axis": "along b", "isotope": "27Al", "quadrupole_coupling_size_MHz": 0.975, "highest_NQR_line_MHz": 0.283}}}, "structure": {"cell": {"a": 5.561, "b": 20.211, "c": 5.555}, "sites": [["La", "4c", 0, 0.0631, 0.25], ["La", "4c", 0, 0.2495, 0.25], ["La", "4c", 0, 0.4359, 0.25], ["Mg", "4c", 0, 0.6567, 0.25], ["Al", "4c", 0, 0.8425, 0.25]], "relaxed_in": "r²SCAN", "starting_structure": "a calculated one from the Alexandria database"}, "ground_state": {"method": "r²SCAN", "program": "dft", "energy_above_hull_meV_per_atom": 36, "magnetic_order": "antiferromagnetic", "kind_of_order_is_decided_in_this_method": false}, "notes_on_the_results": {"notes": ["By Löwdin's projections, Al's p orbital along the axis of Vzz holds 0.82 electrons, and the two across it 0.79 each on average. These counts move charge from anions to cations, so they compare only between sites with like neighbours, and to about 0.03 electron. In our tests an imbalance of under 0.2 electron followed the gradient poorly.", "Where the asymmetry is near 1, Vzz's sign and axis say little.", "The remaining notes are on the crystal's structure and ground state.", "The magnetic order is undecided, since the lowest states are too close to rank with confidence.", "In its magnetic order, a distortion shifts atoms by up to 0.01 Å, which is averaged out in the structure that is given."]}, "run_times": {"this_property": ["r²SCAN single point with electric field gradients, 2 runs (20 atoms, spin-polarised): 2.4 min (196 k-points) and 2.9 min (320 k-points) on 16 vCPUs (AMD EPYC).", "r²SCAN single point (20 atoms, 192 k-points, spin-polarised): 3.8 min on 16 vCPUs (AMD EPYC).", "Together these used 2.4 vCPU-hours."]}}